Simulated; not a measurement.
{"film": "amorphous In–Ga oxide (In:Ga = 1:5)", "defect": "an oxygen vacancy", "method": "Plane-wave PAW DFT in VASP 6.6.1, with the potentials In_d, Ga_d_GW, Zn, O and H, at 450 eV, in a periodic amorphous cell of about 72 metal atoms, made self-consistent at the one k-point (¼, ¼, ¼). Each run begins with a rough one in PBEsol, which in a charged cell gives a BRMIX warning, as it starts from neutral atoms. Every run is a single point at a structure that r²SCAN relaxed in our DFT code, in a cell that a learned potential had quenched. A defect's structure is a minimum from a search about one site. It needn't be the lowest there, nor its charge the stable one. The cell has one defect for about 100 O, and a uniform background cancels any charge. Its O are matched to the perfect film's by the least movement, which also names any vacant site, and a distance from the defect is from the nearest of that site and its H. The O K edge is the absorption of X-rays by one O's 1s electron, in the dipole approximation, as the mean of three polarisations. The cell is made self-consistent, without spin, with a whole 1s electron or half of one taken from that O and from the cell, in the meta-GGA r²SCAN or LAK. With that density held, the empty levels are found at four special k-points. A line's energy is its level, plus the cost in total energy of the whole hole in the same functional, plus one constant for each method, which puts crystalline ZnO's highest peak at 537.6 eV, the median of seven published spectra, which span 1.1 eV. Lines are Gaussians, 1 eV wide at half height, and there are no vibrations or excitations of a second electron. Everything is for 528 to 548 eV. The edge is where the cross-section first reaches 0.25 Mb, the mean energy is weighted by it, and a peak is a maximum that stands out by 3% of the highest. An initial-state shift is the depth of r²SCAN's 1s level with no hole, less the mean in the perfect cell. For that, the levels of the half of the atoms that lie furthest from the defect are aligned with the perfect cell's. The O is the hydroxyl's, or at a vacancy the one within 4 Å whose level the vacancy changes most, up or down. It's compared with the O at the same site of the perfect film. A film's spectrum would be the mean over all its O. The initial-state shifts aren't corrected for the charged defect's periodic images or background. In, Ga and Zn count as bonded to O within 2.65, 2.35 and 2.5 Å, and to H within 2.45, 2.2 and 2.25, and H to O within 1.3.", "film's_making": "The film is modelled by 8 cubic, periodic and stoichiometric cells of 180 atoms, with no surface and no hydrogen of their own. A learned potential cooled each from a melt, at 10 K/ps from 1,900 to 700 K, at no pressure. r²SCAN relaxed the cells to zero pressure, though a cube keeps a shear stress of about 1 GPa, and aged them: it put a vacancy (neutral, and +2) or a proton at each O, or a hydride beside each metal atom, relaxed, undid that and relaxed again, and kept any form that was over 0.04 eV lower with no O–O or metal–metal bond. A wider search can still find lower ones. A sputtered or ALD film isn't made so, and its structure may differ.", "known_errors": "At three sites in r²SCAN with a whole hole, a 3×3×3 mesh in place of the four k-points changed the cross-section by 1% on average, and moved the edge and peaks by at most 0.1 eV, though a faint peak can come or go. No larger cell was tried, and no second code has repeated a spectrum.", "lab_check": "Six measured peaks of crystalline β-Ga₂O₃, In₂O₃ and Mg(OH)₂ were compared with our nearest ones. On the scale that we had fixed beforehand, from the highest peaks of ZnO and MgO, r²SCAN's with a whole hole were 1.0 eV off on average, or 30% of the peaks' spacing, which misses our bar of 15%. That matched different peaks of MgO, so after seeing the spectra we set the scale here on ZnO alone. On it the miss is 0.5 eV (15%) with a whole hole in either functional, which is no fresh test. Half a hole does as well on the oxides, but gives no separate first peak in the hydroxide. The heights weren't checked, and we found no measured spectrum of a film like these or of a defect.", "series": "O K edges: oxygen vacancies in amorphous In–Ga oxide (In:Ga = 1:5)", "cell": {"name": "cell 7, site 94", "atoms_with_no_defect": "In12 Ga60 O108", "side_Å": 12.94, "film's_density_g/cm³": 5.5}, "charge": "+2", "metals_about_the_vacant_site_in_the_perfect_film": "Ga3", "atoms_within_4_Å_of_the_defect_or_described_below,_by_their_numbers_in_this_cell,_xyz_in_Å": "the vacant site: 0.00 0.00 0.00; Ga 25: 1.90 -0.67 -0.11; Ga 63: -1.22 0.01 -1.63; O 121: -0.99 -0.87 1.75; O 125: 1.83 0.81 0.93; O 126: -2.24 0.30 -0.07; Ga 20: -1.44 0.99 1.54; O 89: -0.73 2.39 0.30; O 145: 1.23 -2.36 -0.29; O 132: -1.16 -1.79 -1.84; O 91: -0.15 1.16 -2.59; Ga 37: 1.07 2.50 0.83; O 104: 2.17 -0.20 -1.87; Ga 34: -2.51 -1.49 0.61; O 84: -0.06 1.61 2.65; Ga 33: 1.68 1.46 -2.51; Ga 30: -0.38 -3.26 -0.80; O 177: 1.85 2.81 -1.09; Ga 59: -0.25 -2.04 2.99; O 144: -1.82 -3.16 0.42; O 176: 3.49 -1.14 0.68; O 78: -2.63 0.54 -2.67; Ga 47: 1.08 0.58 3.76", "O": "atom 125", "is": "the most changed O within 4 Å", "neighbours_(and_how_many_O_each_metal_has)": "Ga at 1.82 Å (4 O), Ga at 1.86 Å (5 O), Ga at 2.10 Å (5 O)", "from_the_defect_Å": 2.21, "in_the_perfect_film": "Ga at 1.82 Å (5 O), Ga at 1.89 Å (5 O), Ga at 1.92 Å (5 O)", "moved_from_there_Å": 0.4, "initial-state_shift_in_r²SCAN_eV": 0.44, "of_which_the_change_from_the_perfect_film_eV": 0.99, "absorption_in_the_perfect_film": {"cross-section_in_Mb_at_every_0.5_eV_from_528_eV": {"r²SCAN, whole hole": "0.00 0.00 0.00 0.00 0.00 0.00 0.01 0.04 0.10 0.20 0.42 0.72 0.85 0.86 0.73 0.55 0.51 0.59 0.65 0.68 0.78 0.88 0.83 0.73 0.68 0.69 0.75 0.83 0.83 0.76 0.68 0.67 0.62 0.51 0.45 0.46 0.44 0.40 0.40 0.40 0.36", "r²SCAN, half a hole": "0.00 0.00 0.00 0.00 0.00 0.01 0.04 0.07 0.12 0.22 0.41 0.57 0.70 0.81 0.77 0.60 0.53 0.58 0.63 0.68 0.78 0.88 0.89 0.82 0.78 0.77 0.88 0.96 0.98 0.93 0.91 0.90 0.81 0.67 0.63 0.61 0.55 0.53 0.53 0.50 0.44", "LAK, whole hole": "0.00 0.00 0.00 0.00 0.00 0.00 0.01 0.05 0.11 0.21 0.45 0.72 0.82 0.80 0.68 0.52 0.50 0.57 0.63 0.67 0.76 0.84 0.78 0.70 0.66 0.66 0.71 0.79 0.81 0.74 0.67 0.65 0.62 0.51 0.45 0.45 0.42 0.39 0.40 0.39 0.34"}, "peaks_in_eV_(and_Mb)": {"r²SCAN, whole hole": "534.3 (0.87), 538.5 (0.88), 541.7 (0.85)", "r²SCAN, half a hole": "534.6 (0.82), 538.7 (0.90), 541.8 (0.99)", "LAK, whole hole": "534.1 (0.82), 538.5 (0.84), 541.8 (0.81)"}, "edge_eV": {"r²SCAN, whole hole": 532.66, "r²SCAN, half a hole": 532.59, "LAK, whole hole": 532.61}, "mean_energy_eV": {"r²SCAN, whole hole": 539.71, "r²SCAN, half a hole": 540.2, "LAK, whole hole": 539.71}}, "absorption_with_the_defect": {"cross-section_in_Mb_at_every_0.5_eV_from_528_eV": {"r²SCAN, whole hole": "0.00 0.00 0.00 0.00 0.00 0.00 0.03 0.15 0.28 0.39 0.48 0.59 0.82 0.97 0.92 0.73 0.59 0.62 0.75 0.77 0.78 0.90 0.95 0.78 0.63 0.55 0.52 0.52 0.54 0.52 0.46 0.43 0.43 0.45 0.48 0.48 0.47 0.44 0.39 0.36 0.33", "r²SCAN, half a hole": "0.00 0.00 0.00 0.00 0.00 0.01 0.04 0.13 0.29 0.40 0.42 0.54 0.71 0.89 0.97 0.84 0.66 0.64 0.70 0.76 0.87 1.04 1.12 1.03 0.88 0.74 0.68 0.70 0.71 0.63 0.55 0.52 0.52 0.56 0.59 0.60 0.58 0.53 0.49 0.44 0.37", "LAK, whole hole": "0.00 0.00 0.00 0.00 0.00 0.01 0.07 0.21 0.30 0.38 0.44 0.56 0.81 0.94 0.88 0.70 0.59 0.63 0.73 0.72 0.74 0.86 0.90 0.74 0.61 0.54 0.51 0.50 0.52 0.52 0.47 0.44 0.42 0.44 0.47 0.48 0.47 0.42 0.38 0.36 0.32"}, "peaks_in_eV_(and_Mb)": {"r²SCAN, whole hole": "534.6 (0.97), 538.8 (0.96), 545.3 (0.48)", "r²SCAN, half a hole": "534.9 (0.98), 538.9 (1.12), 541.8 (0.72), 545.5 (0.60)", "LAK, whole hole": "534.5 (0.94), 538.8 (0.91), 545.5 (0.48)"}, "edge_eV": {"r²SCAN, whole hole": 531.86, "r²SCAN, half a hole": 531.89, "LAK, whole hole": 531.66}, "mean_energy_eV": {"r²SCAN, whole hole": 539.13, "r²SCAN, half a hole": 539.54, "LAK, whole hole": 539.11}}, "change_from_the_perfect_film_eV": {"edge": {"r²SCAN, whole hole": -0.8, "r²SCAN, half a hole": -0.69, "LAK, whole hole": -0.95}, "mean energy": {"r²SCAN, whole hole": -0.58, "r²SCAN, half a hole": -0.66, "LAK, whole hole": -0.6}}, "run_times": ["r²SCAN ground state, with core levels and field gradients, in VASP, 2 runs (179 to 180 atoms): 568 to 588 s each on 16 vCPUs (Intel Xeon).", "r²SCAN single point with a core hole, and its absorption at that density, in VASP, 2 runs (179 to 180 atoms): 2,095 to 2,135 s each on 16 vCPUs (Intel Xeon).", "r²SCAN single point with half a core hole, and its absorption at that density, in VASP, 2 runs (179 to 180 atoms): 1,970 to 2,113 s each on 16 vCPUs (AMD EPYC, Intel Xeon).", "LAK single point with a core hole, and its absorption at that density, in VASP, 2 runs (179 to 180 atoms): 2,202 to 3,023 s each on 16 vCPUs (AMD EPYC).", "LAK ground state, with core levels and field gradients, in VASP, 2 runs (179 to 180 atoms): 676 to 754 s each on 16 vCPUs (Intel Xeon)."]}